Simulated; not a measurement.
{"formula": "Sr2NF", "space_group": "R-3m", "property": "large polarons", "method": {"name": "r²SCAN, by Fröhlich's model and Feynman's solution of it, from the band masses, the Born charges and the vibrations at Γ", "program": "dft", "known_error": "In our tests on six simple semiconductors and halides, the electrons' coupling lay within 20% of the value that follows from measurements in five (listed by Devreese, arXiv:cond-mat/0004497) and was half of it in CuCl (whose measured phonon we took from memory), and holes, edges of d or f bands and compounds of Pb, Bi or Po weren't tested."}, "notes": ["Masses are in electron masses, at the polar phonons' energy from each band edge, and α is the Fröhlich coupling. The model leaves out short-range forces, which can trap a carrier whatever its α.", "Here k is in the reciprocal vectors of the cell that is given.", "The remaining notes are on the crystal's structure and ground state.", "The gap in r²SCAN is typically 20 to 30% too narrow, by our tests."], "caution": "Some of these results are doubtful; see the notes after them.", "structure": {"cell": {"a": 3.772, "c": 18.341}, "sites": [["Sr", "6c", 0, 0, 0.2588], ["N", "3a", 0, 0, 0], ["F", "3b", 0, 0, 0.5]], "relaxed_in": "r²SCAN", "starting_structure": "a calculated one from the Alexandria database"}, "values": {"electron_frohlich_coupling": 1.96, "electron_polaron_binding_meV": 95, "electron_polaron_mass_m_e": 0.55, "hole_frohlich_coupling": null, "hole_polaron_binding_meV": null, "hole_polaron_mass_m_e": null, "mean_longitudinal_polar_phonon_meV": 47}, "ground_state": {"method": "r²SCAN", "program": "dft", "energy_above_hull_meV_per_atom": 0, "magnetic_order": "none"}, "notes_on_the_results": {"notes": ["ε∞ is 4.26 and ε₀ is 20.4, and 1/ε∞ − 1/ε₀, as a mean over directions, is 0.185. The longitudinal polar modes that screen most lie between 24 and 59 meV.", "Electrons, at Γ: the conductivity mass is 0.38, and α uses ⟨√m⟩² = 0.38. Summed over the polar modes, α is 1.96, and with a mean phonon of 47 meV the length √(ħ/2mω) is 14.6 Å. The polaron is bound by 95.1 meV, and its mass is 0.55.", "Holes, at the zone-boundary point k = (0, 0.5, 1): the conductivity mass is 3.7, and α uses ⟨√m⟩² = 5.9. Summed over the polar modes, α is 7.82, and with a mean phonon of 47 meV the length √(ħ/2mω) is 3.7 Å. The polaron is bound by 440 meV, and its mass is 1500. With the band's anisotropy, the coupling is taken to add to the polaron's mass as α = 12.92 would in a round band. By direction and band, the masses run from about 1.2 to 36 or more, so one mass stands for them only roughly. The polaron's binding and mass are unsure, since so strongly coupled a carrier may well trap itself and hop, which a large polaron's model doesn't describe. None of these numbers for the holes counts as a value, since in r²SCAN another valley at a point near k = (0.43, 0, 1.41), or a flat stretch of the band, lies within 0.05 eV of their edge, and the model leaves that out."]}, "run_times": {"this_property": ["r²SCAN DFPT Γ-point phonons, permittivity and Born charges with their ground state (4 atoms, 196 k-points, further k-points of its own for the field's response): 24 s on 4 vCPUs (Intel Xeon).", "r²SCAN single point with band energies, 4 runs (4 atoms, 108 k-points): from 5 s (bands at 11 k-points) to 7 s (bands at 98 k-points) on 4 vCPUs (Intel Xeon), summing to 24 s.", "Together these used 3.2 vCPU-minutes."]}}